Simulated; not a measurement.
{"formula": "C6H16Cl6N4O4Re", "space_group": "P-1", "property": "orbital make-up of the electronic states", "method": {"name": "r²SCAN+rVV10, with Löwdin's projections of the states", "program": "our DFT code", "known_error": "In our tests on 61 crystals, our DFT code and VASP agreed within 0.05 eV on a centre and 1 point on a share nine times in ten, but another choice of orbitals often changes a share by 10 to 60% of itself, and typically moves a centre by 0.1 eV, or by 0.3 for an early metal's d and 0.7 for a metal's p."}, "notes": ["Our DFT code projects the states on free atoms' orbitals, made orthogonal by Löwdin's method, and our own script averages over energy, so counts and shares are approximate.", "A shell's centre is the mean energy of the middle 80% of its filled states, over all its element's atoms, and its marks are the means around their 10% and 90% points. Its count includes its share of the bonds, so a formally empty shell has one too.", "Energies are from the valence-band top, and states are counted down to −12 eV. A shell may have gaps between its marks, so its centre is a mean and needn't be a level. Weight in a distant band can pull a mark far out, and the centre too.", "The shares of the highest filled and the lowest empty state are means over any states that are degenerate with them. Those within 0.3 eV can differ, since a flatter band nearby can outweigh that state.", "The rest of the states lies in shells that aren't named, such as most elements' outer s, or in no orbital, as between the atoms. Most metals' empty p shells aren't projected on, so their neighbours' counts and shares take in part of that weight.", "These states are calculated without spin–orbit coupling, which would split Re 5d.", "The remaining notes are on the crystal's structure and ground state.", "Without a U, the gap in r²SCAN+rVV10 of a compound with moments on an open d shell can be several times too narrow.", "With spin–orbit coupling a gap in r²SCAN+rVV10 is usually too narrow, so it needn't be nearer the real one than the gap without.", "The magnetic orders were compared without spin–orbit coupling, which is strong on Re, and can change which is lowest.", "r²SCAN+rVV10 can choose the wrong magnetic order, or give one to a crystal that really has none."], "caution": "Some of these results are doubtful; see the notes after them.", "structure": {"cell": {"a": 7.846, "b": 7.964, "c": 8.155, "alpha": 108.5, "beta": 111.93, "gamma": 99.69}, "sites": [["N", "2i", 0.3157, 0.5976, 0.5468], ["N", "2i", 0.4639, 0.6712, 0.3907], ["H", "2i", 0.1409, 0.7762, 0.5265], ["H", "2i", 0.1716, 0.6028, 0.8796], ["H", "2i", 0.271, 0.4456, 0.8574], ["H", "2i", 0.2633, 0.1396, 0.792], ["H", "2i", 0.2879, 0.5593, 0.6475], ["H", "2i", 0.3265, 0.8651, 0.3181], ["H", "2i", 0.4453, 0.3135, 0.6721], ["H", "2i", 0.4749, 0.2753, 0.9407], ["Re", "1a", 0, 0, 0], ["C", "2i", 0.2466, 0.7261, 0.4893], ["C", "2i", 0.3391, 0.7717, 0.3897], ["C", "2i", 0.4485, 0.5643, 0.486], ["O", "2i", 0.2743, 0.5674, 0.8521], ["O", "2i", 0.3609, 0.2524, 0.8221], ["Cl", "2i", 0.0581, 0.0768, 0.3271], ["Cl", "2i", 0.066, 0.3189, 0.0551], ["Cl", "2i", 0.3293, 0.0292, 0.09]], "relaxed_in": "r²SCAN+rVV10", "starting_structure": "a measured one from the Crystallography Open Database"}, "values": {"filled_shells": {"N 2p": {"electrons_per_atom": 3.2, "centre_eV": -6.69, "lower_mark_eV": -11.0, "upper_mark_eV": -3.2}, "H 1s": {"electrons_per_atom": 0.4, "centre_eV": -7.77, "lower_mark_eV": -10.0, "upper_mark_eV": -5.7}, "Re 5d": {"electrons_per_atom": 4.9, "centre_eV": -2.92, "lower_mark_eV": -4.7, "upper_mark_eV": -0.1}, "C 2p": {"electrons_per_atom": 2.5, "centre_eV": -6.03, "lower_mark_eV": -10.5, "upper_mark_eV": -1.5}, "O 2p": {"electrons_per_atom": 5.0, "centre_eV": -5.11, "lower_mark_eV": -8.7, "upper_mark_eV": -2.8}, "Cl 3p": {"electrons_per_atom": 5.5, "centre_eV": -2.64, "lower_mark_eV": -4.6, "upper_mark_eV": -1.3}}, "shares_within_0.3_eV_of_the_valence_band_top_percent": {"Re 5d": 55, "Cl 3p": 41, "C 2p": 1, "H 1s": 1, "O 2p": 1, "the rest": 2}, "shares_within_0.3_eV_of_the_conduction_band_bottom_percent": {"Re 5d": 75, "Cl 3p": 19, "H 1s": 1, "C 2p": 1, "N 2p": 1, "the rest": 3}, "shares_of_the_highest_filled_state_percent": {"Re 5d": 53, "Cl 3p": 43, "C 2p": 1, "O 2p": 1, "the rest": 1}, "shares_of_the_lowest_empty_state_percent": {"Re 5d": 73, "Cl 3p": 16, "H 1s": 3, "C 2p": 1, "N 2p": 1, "the rest": 4}, "other_spins_edge_below_the_valence_band_top_eV": 0.66, "other_spins_edge_above_the_conduction_band_bottom_eV": 0.49, "top_and_bottom_have_opposite_spins": true}, "ground_state": {"method": "r²SCAN+rVV10", "program": "our DFT code", "energy_above_hull_meV_per_atom": 139, "magnetic_order": "ferromagnetic", "kind_of_order_is_decided_in_this_method": false}, "notes_on_the_results": {"notes": ["What a shell has below the lowest energy that is counted, as in the 2s bands of N, O and F, is left out, so its count can be short. That limit may run through a band here, so the marks and centres of N 2p, H 1s and C 2p may depend on it.", "The remaining notes are on the crystal's structure and ground state.", "The magnetic order is undecided, since the lowest states are too close to rank with confidence. The spins lie 7.8 Å or more apart and hardly couple, so they would be paramagnetic at all but the lowest temperatures.", "The gap depends on the order: in r²SCAN+rVV10 and on the same k-points, another state, with opposed spins and no net moment, has a gap that is 0.06 eV wider."]}, "run_times": {"this_property": ["Our DFT code, r²SCAN+rVV10 single point with density of states (37 atoms, 4×4×4 k-mesh, 8×8×8 k-mesh for the density of states, spin-polarised): 2.5 min on 16 vCPUs (AMD EPYC)."]}}